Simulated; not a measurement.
{"formula": "GeSi2O6", "space_group": "C2/c", "property": "point defect", "of": {"defect": "O vacancy", "site": ["O", "8f", 0.1145, 0.1161, 0.5543]}, "method": {"name": "r²SCAN supercell at one k-point, searched from several starting structures in PBEsol, corrected for its size, and set against HSE06's band edges", "program": "VASP 6.6.1, with our DFT code for the band edges and the permittivity, and pydefect 0.10.1 for the correction", "known_error": "Seven anion vacancies' levels were 0.6 eV from measured ones on average; formation energies were 0.5 eV off for Schottky and Frenkel pairs, nearly all in halides, and a like calculation of neutral oxygen vacancies was 0.8 eV off."}, "notes": ["The remaining notes are on the crystal's structure and ground state.", "The gap in r²SCAN is typically 20 to 30% too narrow, by our tests."], "caution": "Some of these results are doubtful; see the notes after them.", "values": {"host_band_gap_eV": 6.63, "stable_charges": [2, 0], "further_charges_may_be_stable": true, "transition_levels": [{"charges": "+2/0", "above_valence_band_eV": 2.3, "below_conduction_band_eV": 4.33}], "formation_energy_with_fermi_level_at_valence_band_top_eV": {"+2": -3.12, "+1": -0.18, "0": 1.48}, "formation_energy_with_fermi_level_in_mid_gap_eV": 1.48, "growth_for_these_energies": {"favours_the_defect": "most", "chemical_potentials_from_elements_at_0_K_eV": {"O": -2.73}, "in_equilibrium_with": ["the phases into which the crystal would decompose, in its place", "elemental Ge", "solid GeO₂ from the Materials Project"]}, "opposite_growth": {"chemical_potentials_from_elements_at_0_K_eV": {"O": -1.1}, "in_equilibrium_with": ["the phases into which the crystal would decompose, in its place", "O₂ gas at 1000 K and 1 bar"], "adds_to_formation_energy_eV": 1.63}}, "structure": {"cell": {"a": 10.458, "b": 10.718, "c": 5.202, "beta": 120.38}, "sites": [["Ge", "4e", 0, 0.2088, 0.25], ["Si", "8f", 0.2117, 0.4201, 0.2928], ["O", "8f", 0.1145, 0.1161, 0.5543], ["O", "8f", 0.1092, 0.297, 0.1539], ["O", "8f", 0.1745, 0.4807, 0.5319]], "relaxed_in": "r²SCAN", "starting_structure": "a calculated one from the Alexandria database"}, "ground_state": {"method": "r²SCAN", "program": "our DFT code", "energy_above_hull_meV_per_atom": 42, "magnetic_order": "none"}, "notes_on_the_results": {"notes": ["Charges from +2 to 0 were calculated, in a supercell of 72 atoms whose images lie 10.5 Å apart. There, at one mean-value k-point, away from Γ, VASP relaxed ten defect structures with PBEsol, and then, with r²SCAN, the best at each charge that the defect held. A relaxation stops, often at its first step in the second functional, once it is predicted to gain under 4 meV more in the first or 8 meV in the second, and that gain is counted. One that runs out of steps may have up to 50 meV left. The size correction (after Kumagai and Oba) uses a static permittivity of 3.7 to 5.1 by axis. Of three sites it is on the one that is lowest at a charge of +2, by 1.52 and 1.58 eV in PBEsol. Its other charges were started only there, and on another site its levels may differ.", "Aligned by the mean electrostatic potential, HSE06's valence-band top lies 0.87 eV below r²SCAN's, and its conduction-band bottom 0.35 eV above r²SCAN's, whose gap is 5.41 eV with the supercell's settings. Unless it is said below, a deep level stays put while those edges move, so its depth changes by that edge's shift.", "The level (+2/0) takes more than one electron at once (negative U), and there the charge +1 lies 0.63 eV higher.", "At a charge of +2, one Si atom nearby moves 1.2 Å away from the site, and then has 4 O at 1.58 to 1.85 Å. At a charge of 0, its nearest Si (at first 1.62 Å away) moves about 0.3 Å inwards, and its nearest Ge (at first 1.74 Å away) moves about 0.25 Å inwards.", "These energies put the crystal 42 meV per atom above its competing phases of other formulas, so it is taken as level with them, which narrows the chemical potentials' range or fixes them.", "No run was made at a negative charge, since the search stops where PBEsol shows no level of the defect's own for more electrons, so such a state isn't ruled out.", "O₂ is taken as no richer than at 1000 K and 1 bar, and all else is at 0 K. With the Fermi level less than 1.56 eV above the valence-band top its energy is below zero, so it would form until it had pushed the Fermi level back.", "Only the nearest neighbours are listed, so longer bonds may be left out. HSE06 often makes so wide a gap too narrow, by a few tenths of an eV or, in the widest, by over 2 eV, so levels may lie further from one edge or both than is given, and one just inside the true gap may be missed. The edges' error also passes into the formation energies of charged states, and of those with a shallow or localised carrier.", "The remaining notes are on the crystal's structure and ground state.", "The crystal's relaxation moved far from the starting structure."]}, "run_times": {"this_property": ["Our DFT code, r²SCAN single point (18 atoms, 45 k-points): 8 s on 4 vCPUs (Intel Xeon 6975P-C).", "Our DFT code, HSE06 single point (18 atoms, 24 k-points): 36 s on 16 vCPUs (AMD EPYC).", "Our DFT code, r²SCAN single point with band energies (18 atoms, 90 k-points, bands at 4 k-points): 16 s on 4 vCPUs (AMD EPYC).", "Our DFT code, r²SCAN DFPT Γ-point phonons, permittivity and Born charges with their ground state (18 atoms, 45 k-points, further k-points of its own for the field's response): 29 s on 16 vCPUs (AMD EPYC).", "pydefect, finite-size charge corrections, 8 runs: 2 to 3 s each on 4 vCPUs, summing to 18 s.", "Its runs, timed or not, include those on the perfect crystal, and any on an element, but not those behind its hull of competing phases."]}}